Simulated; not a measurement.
{"material": "amorphous Y₀.₉Si₀.₁O₁.₅₅ on GaN", "family": "amorphous insulators on GaN and silicon carbide", "design": {"channel": "GaN", "host": "Y", "guest": "Si", "share": 0.1, "nitrogen": 0}, "what": "one periodic stack of amorphous Y₀.₉Si₀.₁O₁.₅₅ and GaN(0001), with two interfaces", "formula": "Ga120Y36H18N120O71Si4", "method": "Quenched from the melt with the learned potential PET-MAD, and partly relaxed in r²SCAN with the channel's inner planes held. The barriers use this stack's line-up, HSE06 edges for the channel, and dielectric-dependent PBE0 edges for the vibrating glass. The channel is two mirrored halves, whose backs are capped with hydrogen and face each other across a gap.", "check_against_measurements": {"summary": "Barriers for holes were compared with 18 photoemission values from three groups, mostly of simple oxides on GaN. A change of insulator within one group's values was 0.63 eV off, against 1.03 eV for predicting no change, but among the metal oxides alone it was hardly better than predicting no change. Barriers for electrons failed the same check (1.6 eV off, no better than no change), and oxynitrides, the interface's own dipole and the other properties are unchecked.", "properties": {"barrier for holes": {"bar": "missed, with an error in a change of 0.63 eV, where 0.5 was allowed and predicting no change gives 1.03", "least_change_taken_as_resolved": "0.65 eV"}}, "failed": {"barrier for electrons": "an error in a change of 1.63 eV, against a bar of 0.50 and 1.60 for predicting no change"}}, "known_limit": "Against 12 measured cases on GaN and SiC, ten of this method's conduction edges were within about 0.8 eV, as often high as low. MgO's was about 3 eV too low, and that of an oxide of Al and Ti 1.5 eV too high. So a change in the barrier for electrons between insulators was no better than predicting none.", "caveats": ["By our own rule, a cell is partly crystallised if its cations' strongest Bragg peak is over half a perfect crystal's. Glassy ones have 0.15 to 0.4 of it, and some lie between.", "The hybrid's gaps of these glasses can miss those of real films by about 2 eV either way. Silica's is 9.9 eV against a measured 8.9 (Afanas'ev and Stesmans, 2000), and MgO's barriers on GaN are 2.3 eV for holes and 0.1 for electrons, against a measured 1.2 and 2.8 (Supardan and colleagues, 2019)."], "quench_ps": 13.8, "partly_crystallised": false, "strongest_bragg_peak_of_the_cations": 0.296, "barriers_ev": {"electrons": 1.365, "holes": 1.505}, "r2scan_gap_at_one_k_point_ev": 2.388, "largest_force_left_ev_angstrom": 0.096, "structure_from_learned_potential": {"lattice_angstrom": [[9.567, 5.524, 0.0], [-9.567, 5.524, 0.0], [0.0, 0.0, 45.744]], "sites_fractional": [["Ga", 0.001, 0.4997, 0.6143], ["Ga", 0.1689, 0.8303, 0.6165], ["Ga", 0.0036, 0.0008, 0.6124], ["Ga", 0.1594, 0.3284, 0.6145], ["Ga", 0.3415, 0.6694, 0.612], ["Ga", 0.3336, 0.1614, 0.617], ["Ga", 0.5014, 0.499, 0.6135], ["Ga", 0.6766, 0.8438, 0.6147], ["Ga", 0.4974, 0.9965, 0.6109], ["Ga", 0.6655, 0.331, 0.6123], ["Ga", 0.832, 0.6648, 0.6152], ["Ga", 0.8324, 0.1684, 0.6053], ["N", 0.1697, 0.6667, 0.6003], ["N", 0.3299, 0.9966, 0.6001], ["N", 0.1716, 0.1679, 0.6], ["N", 0.3311, 0.4953, 0.6], ["N", 0.5073, 0.8362, 0.5985], ["N", 0.4982, 0.3299, 0.6004], ["N", 0.668, 0.6694, 0.6004], ["N", 0.839, 0.002, 0.5974], ["N", 0.6605, 0.1653, 0.5966], ["N", 0.8329, 0.4985, 0.6], ["N", 0.0018, 0.8302, 0.6007], ["N", 0.0026, 0.3375, 0.5979], ["Ga", 0.167, 0.6674, 0.5573], ["Ga", 0.3317, 0.9996, 0.5572], ["Ga", 0.168, 0.1672, 0.5573], ["Ga", 0.3328, 0.4988, 0.5571], ["Ga", 0.5016, 0.8338, 0.5562], ["Ga", 0.4989, 0.3322, 0.5572], ["Ga", 0.6671, 0.6672, 0.5574], ["Ga", 0.8337, 0.9982, 0.5555], ["Ga", 0.6645, 0.1668, 0.5549], ["Ga", 0.8335, 0.5001, 0.5571], ["Ga", 0.0005, 0.8324, 0.5575], ["Ga", 0.0026, 0.3359, 0.5557], ["N", 0.0, 0.5, 0.5426], ["N", 0.1667, 0.8333, 0.5426], ["N", 0.0, 0.0, 0.5426], ["N", 0.1667, 0.3333, 0.5426], ["N", 0.3333, 0.6667, 0.5426], ["N", 0.3333, 0.1667, 0.5426], ["N", 0.5, 0.5, 0.5426], ["N", 0.6667, 0.8333, 0.5426], ["N", 0.5, 0.0, 0.5426], ["N", 0.6667, 0.3333, 0.5426], ["N", 0.8333, 0.6667, 0.5426], ["N", 0.8333, 0.1667, 0.5426], ["Ga", 0.0, 0.5, 0.4998], ["Ga", 0.1667, 0.8333, 0.4998], ["Ga", 0.0, 0.0, 0.4998], ["Ga", 0.1667, 0.3333, 0.4998], ["Ga", 0.3333, 0.6667, 0.4998], ["Ga", 0.3333, 0.1667, 0.4998], ["Ga", 0.5, 0.5, 0.4998], ["Ga", 0.6667, 0.8333, 0.4998], ["Ga", 0.5, 0.0, 0.4998], ["Ga", 0.6667, 0.3333, 0.4998], ["Ga", 0.8333, 0.6667, 0.4998], ["Ga", 0.8333, 0.1667, 0.4998], ["N", 0.1667, 0.6667, 0.4858], ["N", 0.3333, 1.0, 0.4858], ["N", 0.1667, 0.1667, 0.4858], ["N", 0.3333, 0.5, 0.4858], ["N", 0.5, 0.8333, 0.4858], ["N", 0.5, 0.3333, 0.4858], ["N", 0.6667, 0.6667, 0.4858], ["N", 0.8333, 1.0, 0.4858], ["N", 0.6667, 0.1667, 0.4858], ["N", 0.8333, 0.5, 0.4858], ["N", 0.0, 0.8333, 0.4858], ["N", 1.0, 0.3333, 0.4858], ["Ga", 0.1667, 0.6667, 0.443], ["Ga", 0.3333, 1.0, 0.443], ["Ga", 0.1667, 0.1667, 0.443], ["Ga", 0.3333, 0.5, 0.443], ["Ga", 0.5, 0.8333, 0.443], ["Ga", 0.5, 0.3333, 0.443], ["Ga", 0.6667, 0.6667, 0.443], ["Ga", 0.8333, 1.0, 0.443], ["Ga", 0.6667, 0.1667, 0.443], ["Ga", 0.8333, 0.5, 0.443], ["Ga", 0.0, 0.8333, 0.443], ["Ga", 1.0, 0.3333, 0.443], ["N", 0.0, 0.5, 0.429], ["N", 0.1667, 0.8333, 0.429], ["N", 0.0, 0.0, 0.429], ["N", 0.1667, 0.3333, 0.429], ["N", 0.3333, 0.6667, 0.429], ["N", 0.3333, 0.1667, 0.429], ["N", 0.5, 0.5, 0.429], ["N", 0.6667, 0.8333, 0.429], ["N", 0.5, 0.0, 0.429], ["N", 0.6667, 0.3333, 0.429], ["N", 0.8333, 0.6667, 0.429], ["N", 0.8333, 0.1667, 0.429], ["Ga", 0.0, 0.5, 0.3863], ["Ga", 0.1667, 0.8333, 0.3863], ["Ga", 0.0, 0.0, 0.3863], ["Ga", 0.1667, 0.3333, 0.3863], ["Ga", 0.3333, 0.6667, 0.3863], ["Ga", 0.3333, 0.1667, 0.3863], ["Ga", 0.5, 0.5, 0.3863], ["Ga", 0.6667, 0.8333, 0.3863], ["Ga", 0.5, 0.0, 0.3863], ["Ga", 0.6667, 0.3333, 0.3863], ["Ga", 0.8333, 0.6667, 0.3863], ["Ga", 0.8333, 0.1667, 0.3863], ["N", 0.1667, 0.6667, 0.3723], ["N", 0.3333, 1.0, 0.3723], ["N", 0.1667, 0.1667, 0.3723], ["N", 0.3333, 0.5, 0.3723], ["N", 0.5, 0.8333, 0.3723], ["N", 0.5, 0.3333, 0.3723], ["N", 0.6667, 0.6667, 0.3723], ["N", 0.8333, 1.0, 0.3723], ["N", 0.6667, 0.1667, 0.3723], ["N", 0.8333, 0.5, 0.3723], ["N", 0.0, 0.8333, 0.3723], ["N", 1.0, 0.3333, 0.3723], ["H", 0.3333, 1.0, 0.35], ["H", 0.1667, 0.1667, 0.35], ["H", 0.3333, 0.5, 0.35], ["H", 0.5, 0.8333, 0.35], ["H", 0.6667, 0.6667, 0.35], ["H", 0.6667, 0.1667, 0.35], ["H", 0.8333, 0.5, 0.35], ["H", 0.0, 0.8333, 0.35], ["H", 1.0, 0.3333, 0.35], ["Ga", 0.9985, 0.502, 0.0002], ["Ga", 0.1664, 0.8317, 0.9968], ["Ga", 0.9985, 0.9967, 0.0074], ["Ga", 0.1641, 0.3283, 0.0023], ["Ga", 0.3246, 0.6526, 0.9981], ["Ga", 0.3338, 0.167, 0.9983], ["Ga", 0.5043, 0.5003, 0.0021], ["Ga", 0.6598, 0.8324, 0.9994], ["Ga", 0.4948, 0.9973, 0.9979], ["Ga", 0.6637, 0.3283, 0.9983], ["Ga", 0.8316, 0.665, 0.0002], ["Ga", 0.832, 0.1661, 0.9982], ["N", 0.166, 0.6668, 0.0134], ["N", 0.3314, 0.0001, 0.0129], ["N", 0.1666, 0.1622, 0.0151], ["N", 0.3329, 0.494, 0.0149], ["N", 0.4912, 0.8284, 0.0128], ["N", 0.5001, 0.33, 0.0141], ["N", 0.6682, 0.6709, 0.0146], ["N", 0.8309, 0.9989, 0.0133], ["N", 0.6639, 0.1614, 0.013], ["N", 0.8289, 0.4968, 0.0139], ["N", 0.9997, 0.83, 0.014], ["N", 0.9973, 0.3323, 0.0139], ["Ga", 0.1672, 0.6672, 0.056], ["Ga", 0.3333, 0.9999, 0.0556], ["Ga", 0.1689, 0.1676, 0.0578], ["Ga", 0.3338, 0.5004, 0.0571], ["Ga", 0.4979, 0.8328, 0.0558], ["Ga", 0.5004, 0.3324, 0.0565], ["Ga", 0.6673, 0.6677, 0.0569], ["Ga", 0.8312, 0.0001, 0.0571], ["Ga", 0.6658, 0.1658, 0.0558], ["Ga", 0.8323, 0.4989, 0.0564], ["Ga", 0.0007, 0.831, 0.0572], ["Ga", 0.9991, 0.3333, 0.0566], ["N", 0.0, 0.5, 0.0708], ["N", 0.1667, 0.8333, 0.0708], ["N", 0.0, 0.0, 0.0708], ["N", 0.1667, 0.3333, 0.0708], ["N", 0.3333, 0.6667, 0.0708], ["N", 0.3333, 0.1667, 0.0708], ["N", 0.5, 0.5, 0.0708], ["N", 0.6667, 0.8333, 0.0708], ["N", 0.5, 0.0, 0.0708], ["N", 0.6667, 0.3333, 0.0708], ["N", 0.8333, 0.6667, 0.0708], ["N", 0.8333, 0.1667, 0.0708], ["Ga", 0.0, 0.5, 0.1136], ["Ga", 0.1667, 0.8333, 0.1136], ["Ga", 0.0, 0.0, 0.1136], ["Ga", 0.1667, 0.3333, 0.1136], ["Ga", 0.3333, 0.6667, 0.1136], ["Ga", 0.3333, 0.1667, 0.1136], ["Ga", 0.5, 0.5, 0.1136], ["Ga", 0.6667, 0.8333, 0.1136], ["Ga", 0.5, 0.0, 0.1136], ["Ga", 0.6667, 0.3333, 0.1136], ["Ga", 0.8333, 0.6667, 0.1136], ["Ga", 0.8333, 0.1667, 0.1136], ["N", 0.1667, 0.6667, 0.1275], ["N", 0.3333, 1.0, 0.1275], ["N", 0.1667, 0.1667, 0.1275], ["N", 0.3333, 0.5, 0.1275], ["N", 0.5, 0.8333, 0.1275], ["N", 0.5, 0.3333, 0.1275], ["N", 0.6667, 0.6667, 0.1275], ["N", 0.8333, 1.0, 0.1275], ["N", 0.6667, 0.1667, 0.1275], ["N", 0.8333, 0.5, 0.1275], ["N", 0.0, 0.8333, 0.1275], ["N", 1.0, 0.3333, 0.1275], ["Ga", 0.1667, 0.6667, 0.1703], ["Ga", 0.3333, 1.0, 0.1703], ["Ga", 0.1667, 0.1667, 0.1703], ["Ga", 0.3333, 0.5, 0.1703], ["Ga", 0.5, 0.8333, 0.1703], ["Ga", 0.5, 0.3333, 0.1703], ["Ga", 0.6667, 0.6667, 0.1703], ["Ga", 0.8333, 1.0, 0.1703], ["Ga", 0.6667, 0.1667, 0.1703], ["Ga", 0.8333, 0.5, 0.1703], ["Ga", 0.0, 0.8333, 0.1703], ["Ga", 1.0, 0.3333, 0.1703], ["N", 0.0, 0.5, 0.1843], ["N", 0.1667, 0.8333, 0.1843], ["N", 0.0, 0.0, 0.1843], ["N", 0.1667, 0.3333, 0.1843], ["N", 0.3333, 0.6667, 0.1843], ["N", 0.3333, 0.1667, 0.1843], ["N", 0.5, 0.5, 0.1843], ["N", 0.6667, 0.8333, 0.1843], ["N", 0.5, 0.0, 0.1843], ["N", 0.6667, 0.3333, 0.1843], ["N", 0.8333, 0.6667, 0.1843], ["N", 0.8333, 0.1667, 0.1843], ["Ga", 0.0, 0.5, 0.2271], ["Ga", 0.1667, 0.8333, 0.2271], ["Ga", 0.0, 0.0, 0.2271], ["Ga", 0.1667, 0.3333, 0.2271], ["Ga", 0.3333, 0.6667, 0.2271], ["Ga", 0.3333, 0.1667, 0.2271], ["Ga", 0.5, 0.5, 0.2271], ["Ga", 0.6667, 0.8333, 0.2271], ["Ga", 0.5, 0.0, 0.2271], ["Ga", 0.6667, 0.3333, 0.2271], ["Ga", 0.8333, 0.6667, 0.2271], ["Ga", 0.8333, 0.1667, 0.2271], ["N", 0.1667, 0.6667, 0.2411], ["N", 0.3333, 1.0, 0.2411], ["N", 0.1667, 0.1667, 0.2411], ["N", 0.3333, 0.5, 0.2411], ["N", 0.5, 0.8333, 0.2411], ["N", 0.5, 0.3333, 0.2411], ["N", 0.6667, 0.6667, 0.2411], ["N", 0.8333, 1.0, 0.2411], ["N", 0.6667, 0.1667, 0.2411], ["N", 0.8333, 0.5, 0.2411], ["N", 0.0, 0.8333, 0.2411], ["N", 1.0, 0.3333, 0.2411], ["H", 0.3333, 1.0, 0.2634], ["H", 0.1667, 0.1667, 0.2634], ["H", 0.3333, 0.5, 0.2634], ["H", 0.5, 0.8333, 0.2634], ["H", 0.6667, 0.6667, 0.2634], ["H", 0.6667, 0.1667, 0.2634], ["H", 0.8333, 0.5, 0.2634], ["H", 0.0, 0.8333, 0.2634], ["H", 1.0, 0.3333, 0.2634], ["O", 0.0917, 0.2898, 0.8383], ["O", 0.684, 0.6355, 0.8494], ["O", 0.9865, 0.789, 0.8178], ["Si", 0.6702, 0.2362, 0.8154], ["Y", 0.253, 0.3231, 0.804], ["Y", 0.2044, 0.6137, 0.6798], ["O", 0.6577, 0.3553, 0.834], ["O", 0.0562, 0.2495, 0.7754], ["Y", 0.3217, 0.5265, 0.8749], ["Y", 0.4855, 0.9664, 0.771], ["Y", 0.3486, 0.9937, 0.6909], ["O", 0.9271, 0.3939, 0.7207], ["O", 0.9929, 0.504, 0.96], ["O", 0.6418, 0.8322, 0.9594], ["O", 0.2019, 0.5885, 0.7672], ["O", 0.2714, 0.8605, 0.8421], ["O", 0.6272, 0.9655, 0.9002], ["O", 0.1268, 0.3042, 0.6552], ["O", 0.1196, 0.3506, 0.8965], ["Y", 0.112, 0.0901, 0.7456], ["Y", 0.1283, 0.7808, 0.8779], ["O", 0.4164, 0.4618, 0.7708], ["O", 0.7027, 0.1259, 0.6934], ["Si", 0.9382, 0.8742, 0.7971], ["Y", 0.5726, 0.6759, 0.81], ["Y", 0.8369, 0.4847, 0.6826], ["O", 0.334, 0.1546, 0.6578], ["O", 0.9091, 0.0336, 0.8592], ["O", 0.2862, 0.2485, 0.7196], ["O", 0.1704, 0.8515, 0.9577], ["O", 0.8186, 0.7596, 0.8973], ["Y", 0.4437, 0.7938, 0.9343], ["Y", 0.4794, 0.96, 0.8656], ["Y", 0.3044, 0.0135, 0.93], ["Y", 0.2537, 0.0146, 0.8136], ["O", 0.9228, 0.0201, 0.7168], ["O", 0.5155, 0.0917, 0.8135], ["O", 0.3513, 0.3452, 0.8921], ["Y", 0.552, 0.6864, 0.6766], ["Y", 0.6702, 0.6827, 0.9366], ["Si", 0.769, 0.6213, 0.8772], ["O", 0.8386, 0.1696, 0.9579], ["O", 0.1657, 0.9906, 0.8911], ["O", 0.1796, 0.832, 0.6579], ["O", 0.0055, 0.492, 0.8166], ["O", 0.3517, 0.543, 0.8261], ["O", 0.5522, 0.8279, 0.8425], ["Y", 0.9749, 0.387, 0.8629], ["Y", 0.9934, 0.417, 0.7683], ["O", 0.5154, 0.0249, 0.6519], ["O", 0.6718, 0.3182, 0.9579], ["Y", 0.1319, 0.1623, 0.8735], ["O", 0.7779, 0.2023, 0.8333], ["O", 0.3092, 0.2079, 0.8399], ["O", 0.7331, 0.3082, 0.7835], ["O", 0.1683, 0.5945, 0.8651], ["Y", 0.1251, 0.7559, 0.7448], ["Y", 0.5035, 0.3079, 0.8703], ["O", 0.5071, 0.1438, 0.8936], ["Y", 0.715, 0.8648, 0.8739], ["O", 0.6628, 0.4085, 0.7221], ["O", 0.2952, 0.7797, 0.7137], ["O", 0.9419, 0.8537, 0.7613], ["Y", 0.8397, 0.5575, 0.8132], ["Y", 0.0208, 0.3485, 0.9384], ["Y", 0.7146, 0.2343, 0.7336], ["O", 0.5219, 0.7858, 0.7726], ["O", 0.9371, 0.5908, 0.768], ["O", 0.7039, 0.8728, 0.6545], ["Y", 0.3138, 0.3314, 0.6764], ["Y", 0.0037, 0.8443, 0.6795], ["O", 0.7943, 0.8836, 0.8006], ["O", 0.0067, 0.5057, 0.6546], ["O", 0.8302, 0.6649, 0.9601], ["O", 0.1539, 0.2982, 0.9629], ["Y", 0.6708, 0.1484, 0.9286], ["O", 0.6677, 0.4915, 0.8989], ["O", 0.0017, 0.0046, 0.6525], ["O", 0.1619, 0.9478, 0.7166], ["O", 0.311, 0.6096, 0.9588], ["O", 0.3362, 0.1888, 0.958], ["O", 0.061, 0.0362, 0.8027], ["O", 0.3238, 0.8446, 0.9018], ["O", 0.7013, 0.6033, 0.7873], ["Y", 0.7486, 0.9003, 0.7493], ["O", 0.5267, 0.5058, 0.9622], ["O", 0.6335, 0.7081, 0.723], ["O", 0.8374, 0.6561, 0.6555], ["O", 0.8061, 0.1713, 0.6447], ["Y", 0.4571, 0.3023, 0.7479], ["O", 0.3758, 0.6917, 0.6514], ["Y", 0.7757, 0.6137, 0.7436], ["Y", 0.3432, 0.3753, 0.9394], ["Y", 0.3858, 0.6054, 0.7446], ["O", 0.5015, 0.4956, 0.654], ["O", 0.4947, 0.6586, 0.9049], ["Y", 0.9158, 0.1114, 0.6754], ["O", 0.4872, 0.9978, 0.9565], ["O", 0.6715, 0.3018, 0.6542], ["O", 0.8556, 0.3414, 0.9064], ["O", 0.2639, 0.8604, 0.7827], ["O", 0.9439, 0.6717, 0.7104], ["O", 0.4789, 0.1032, 0.7348], ["O", 0.7142, 0.0673, 0.7603], ["Si", 0.6676, 0.1534, 0.6609], ["Y", 0.2251, 0.6608, 0.8161], ["O", 0.3372, 0.5336, 0.6996], ["Y", 0.8232, 0.4937, 0.9351], ["Y", 0.9086, 0.1187, 0.8157], ["O", 0.2996, 0.1651, 0.7774], ["O", 0.9009, 0.6012, 0.8677]]}, "structure_after_r2scan": {"lattice_angstrom": [[9.567, 5.524, 0.0], [-9.567, 5.524, 0.0], [0.0, 0.0, 45.744]], "sites_fractional": [["Ga", 0.0032, 0.5015, 0.6148], ["Ga", 0.1727, 0.832, 0.616], ["Ga", 0.006, 0.0007, 0.6123], ["Ga", 0.159, 0.3271, 0.6146], ["Ga", 0.3436, 0.6703, 0.6119], ["Ga", 0.3349, 0.1634, 0.6176], ["Ga", 0.5014, 0.4996, 0.6138], ["Ga", 0.6777, 0.8454, 0.6149], ["Ga", 0.4984, 0.9985, 0.611], ["Ga", 0.667, 0.3334, 0.6123], ["Ga", 0.8332, 0.6653, 0.6158], ["Ga", 0.8329, 0.1703, 0.6066], ["N", 0.1718, 0.6676, 0.6002], ["N", 0.3316, 0.9992, 0.6001], ["N", 0.1728, 0.168, 0.5999], ["N", 0.3311, 0.4953, 0.6001], ["N", 0.5092, 0.8386, 0.5985], ["N", 0.4994, 0.3313, 0.6005], ["N", 0.669, 0.6706, 0.6008], ["N", 0.841, 0.0046, 0.598], ["N", 0.6623, 0.1672, 0.5968], ["N", 0.8349, 0.5001, 0.6002], ["N", 0.0035, 0.83, 0.6007], ["N", 0.0026, 0.3381, 0.5984], ["Ga", 0.1672, 0.6673, 0.5573], ["Ga", 0.3319, 0.0002, 0.5572], ["Ga", 0.1684, 0.1674, 0.5573], ["Ga", 0.3327, 0.4986, 0.5572], ["Ga", 0.5019, 0.8342, 0.5562], ["Ga", 0.4989, 0.3323, 0.5573], ["Ga", 0.6673, 0.6675, 0.5576], ["Ga", 0.834, 0.9989, 0.5558], ["Ga", 0.6649, 0.1669, 0.5551], ["Ga", 0.8339, 0.5005, 0.5572], ["Ga", 0.0006, 0.8321, 0.5575], ["Ga", 0.0024, 0.3359, 0.556], ["N", 0.0, 0.5, 0.5426], ["N", 0.1667, 0.8333, 0.5426], ["N", 0.0, 0.0, 0.5426], ["N", 0.1667, 0.3333, 0.5426], ["N", 0.3333, 0.6667, 0.5426], ["N", 0.3333, 0.1667, 0.5426], ["N", 0.5, 0.5, 0.5426], ["N", 0.6667, 0.8333, 0.5426], ["N", 0.5, 0.0, 0.5426], ["N", 0.6667, 0.3333, 0.5426], ["N", 0.8333, 0.6667, 0.5426], ["N", 0.8333, 0.1667, 0.5426], ["Ga", 0.0, 0.5, 0.4998], ["Ga", 0.1667, 0.8333, 0.4998], ["Ga", 0.0, 0.0, 0.4998], ["Ga", 0.1667, 0.3333, 0.4998], ["Ga", 0.3333, 0.6667, 0.4998], ["Ga", 0.3333, 0.1667, 0.4998], ["Ga", 0.5, 0.5, 0.4998], ["Ga", 0.6667, 0.8333, 0.4998], ["Ga", 0.5, 0.0, 0.4998], ["Ga", 0.6667, 0.3333, 0.4998], ["Ga", 0.8333, 0.6667, 0.4998], ["Ga", 0.8333, 0.1667, 0.4998], ["N", 0.1667, 0.6667, 0.4858], ["N", 0.3333, 1.0, 0.4858], ["N", 0.1667, 0.1667, 0.4858], ["N", 0.3333, 0.5, 0.4858], ["N", 0.5, 0.8333, 0.4858], ["N", 0.5, 0.3333, 0.4858], ["N", 0.6667, 0.6667, 0.4858], ["N", 0.8333, 1.0, 0.4858], ["N", 0.6667, 0.1667, 0.4858], ["N", 0.8333, 0.5, 0.4858], ["N", 0.0, 0.8333, 0.4858], ["N", 1.0, 0.3333, 0.4858], ["Ga", 0.1667, 0.6667, 0.443], ["Ga", 0.3333, 1.0, 0.443], ["Ga", 0.1667, 0.1667, 0.443], ["Ga", 0.3333, 0.5, 0.443], ["Ga", 0.5, 0.8333, 0.443], ["Ga", 0.5, 0.3333, 0.443], ["Ga", 0.6667, 0.6667, 0.443], ["Ga", 0.8333, 1.0, 0.443], ["Ga", 0.6667, 0.1667, 0.443], ["Ga", 0.8333, 0.5, 0.443], ["Ga", 0.0, 0.8333, 0.443], ["Ga", 1.0, 0.3333, 0.443], ["N", 0.0, 0.5, 0.429], ["N", 0.1667, 0.8333, 0.429], ["N", 0.0, 0.0, 0.429], ["N", 0.1667, 0.3333, 0.429], ["N", 0.3333, 0.6667, 0.429], ["N", 0.3333, 0.1667, 0.429], ["N", 0.5, 0.5, 0.429], ["N", 0.6667, 0.8333, 0.429], ["N", 0.5, 0.0, 0.429], ["N", 0.6667, 0.3333, 0.429], ["N", 0.8333, 0.6667, 0.429], ["N", 0.8333, 0.1667, 0.429], ["Ga", 0.0, 0.5, 0.3863], ["Ga", 0.1667, 0.8333, 0.3863], ["Ga", 0.0, 0.0, 0.3863], ["Ga", 0.1667, 0.3333, 0.3863], ["Ga", 0.3333, 0.6667, 0.3863], ["Ga", 0.3333, 0.1667, 0.3863], ["Ga", 0.5, 0.5, 0.3863], ["Ga", 0.6667, 0.8333, 0.3863], ["Ga", 0.5, 0.0, 0.3863], ["Ga", 0.6667, 0.3333, 0.3863], ["Ga", 0.8333, 0.6667, 0.3863], ["Ga", 0.8333, 0.1667, 0.3863], ["N", 0.1667, 0.6667, 0.3723], ["N", 0.3333, 1.0, 0.3723], ["N", 0.1667, 0.1667, 0.3723], ["N", 0.3333, 0.5, 0.3723], ["N", 0.5, 0.8333, 0.3723], ["N", 0.5, 0.3333, 0.3723], ["N", 0.6667, 0.6667, 0.3723], ["N", 0.8333, 1.0, 0.3723], ["N", 0.6667, 0.1667, 0.3723], ["N", 0.8333, 0.5, 0.3723], ["N", 0.0, 0.8333, 0.3723], ["N", 1.0, 0.3333, 0.3723], ["H", 0.3333, 1.0, 0.35], ["H", 0.1667, 0.1667, 0.35], ["H", 0.3333, 0.5, 0.35], ["H", 0.5, 0.8333, 0.35], ["H", 0.6667, 0.6667, 0.35], ["H", 0.6667, 0.1667, 0.35], ["H", 0.8333, 0.5, 0.35], ["H", 0.0, 0.8333, 0.35], ["H", 1.0, 0.3333, 0.35], ["Ga", 0.9982, 0.5042, 0.0002], ["Ga", 0.1668, 0.8338, 0.997], ["Ga", 0.9986, 0.9981, 0.0071], ["Ga", 0.1628, 0.3295, 0.0025], ["Ga", 0.3248, 0.6545, 0.998], ["Ga", 0.3337, 0.1687, 0.9987], ["Ga", 0.504, 0.5017, 0.0019], ["Ga", 0.6592, 0.8337, 0.9993], ["Ga", 0.4948, 0.9992, 0.998], ["Ga", 0.6639, 0.33, 0.9985], ["Ga", 0.8309, 0.6667, 1.0], ["Ga", 0.8312, 0.1671, 0.9982], ["N", 0.1661, 0.6682, 0.0134], ["N", 0.3317, 0.002, 0.0131], ["N", 0.1663, 0.1636, 0.0152], ["N", 0.3325, 0.4952, 0.0148], ["N", 0.491, 0.83, 0.0129], ["N", 0.5003, 0.3319, 0.0141], ["N", 0.6676, 0.6721, 0.0146], ["N", 0.8308, 1.0, 0.0133], ["N", 0.6639, 0.163, 0.0131], ["N", 0.8288, 0.4987, 0.0139], ["N", 0.9995, 0.8313, 0.0139], ["N", 0.9964, 0.3338, 0.0139], ["Ga", 0.1672, 0.6673, 0.0559], ["Ga", 0.3334, 0.0002, 0.0557], ["Ga", 0.1688, 0.1677, 0.0578], ["Ga", 0.3338, 0.5006, 0.057], ["Ga", 0.4977, 0.8329, 0.0557], ["Ga", 0.5005, 0.3328, 0.0565], ["Ga", 0.6671, 0.6678, 0.0568], ["Ga", 0.831, 0.0002, 0.057], ["Ga", 0.6656, 0.166, 0.0558], ["Ga", 0.8322, 0.4992, 0.0564], ["Ga", 0.0005, 0.8311, 0.0571], ["Ga", 0.9988, 0.3336, 0.0565], ["N", 0.0, 0.5, 0.0708], ["N", 0.1667, 0.8333, 0.0708], ["N", 0.0, 0.0, 0.0708], ["N", 0.1667, 0.3333, 0.0708], ["N", 0.3333, 0.6667, 0.0708], ["N", 0.3333, 0.1667, 0.0708], ["N", 0.5, 0.5, 0.0708], ["N", 0.6667, 0.8333, 0.0708], ["N", 0.5, 0.0, 0.0708], ["N", 0.6667, 0.3333, 0.0708], ["N", 0.8333, 0.6667, 0.0708], ["N", 0.8333, 0.1667, 0.0708], ["Ga", 0.0, 0.5, 0.1136], ["Ga", 0.1667, 0.8333, 0.1136], ["Ga", 0.0, 0.0, 0.1136], ["Ga", 0.1667, 0.3333, 0.1136], ["Ga", 0.3333, 0.6667, 0.1136], ["Ga", 0.3333, 0.1667, 0.1136], ["Ga", 0.5, 0.5, 0.1136], ["Ga", 0.6667, 0.8333, 0.1136], ["Ga", 0.5, 0.0, 0.1136], ["Ga", 0.6667, 0.3333, 0.1136], ["Ga", 0.8333, 0.6667, 0.1136], ["Ga", 0.8333, 0.1667, 0.1136], ["N", 0.1667, 0.6667, 0.1275], ["N", 0.3333, 1.0, 0.1275], ["N", 0.1667, 0.1667, 0.1275], ["N", 0.3333, 0.5, 0.1275], ["N", 0.5, 0.8333, 0.1275], ["N", 0.5, 0.3333, 0.1275], ["N", 0.6667, 0.6667, 0.1275], ["N", 0.8333, 1.0, 0.1275], ["N", 0.6667, 0.1667, 0.1275], ["N", 0.8333, 0.5, 0.1275], ["N", 0.0, 0.8333, 0.1275], ["N", 1.0, 0.3333, 0.1275], ["Ga", 0.1667, 0.6667, 0.1703], ["Ga", 0.3333, 1.0, 0.1703], ["Ga", 0.1667, 0.1667, 0.1703], ["Ga", 0.3333, 0.5, 0.1703], ["Ga", 0.5, 0.8333, 0.1703], ["Ga", 0.5, 0.3333, 0.1703], ["Ga", 0.6667, 0.6667, 0.1703], ["Ga", 0.8333, 1.0, 0.1703], ["Ga", 0.6667, 0.1667, 0.1703], ["Ga", 0.8333, 0.5, 0.1703], ["Ga", 0.0, 0.8333, 0.1703], ["Ga", 1.0, 0.3333, 0.1703], ["N", 0.0, 0.5, 0.1843], ["N", 0.1667, 0.8333, 0.1843], ["N", 0.0, 0.0, 0.1843], ["N", 0.1667, 0.3333, 0.1843], ["N", 0.3333, 0.6667, 0.1843], ["N", 0.3333, 0.1667, 0.1843], ["N", 0.5, 0.5, 0.1843], ["N", 0.6667, 0.8333, 0.1843], ["N", 0.5, 0.0, 0.1843], ["N", 0.6667, 0.3333, 0.1843], ["N", 0.8333, 0.6667, 0.1843], ["N", 0.8333, 0.1667, 0.1843], ["Ga", 0.0, 0.5, 0.2271], ["Ga", 0.1667, 0.8333, 0.2271], ["Ga", 0.0, 0.0, 0.2271], ["Ga", 0.1667, 0.3333, 0.2271], ["Ga", 0.3333, 0.6667, 0.2271], ["Ga", 0.3333, 0.1667, 0.2271], ["Ga", 0.5, 0.5, 0.2271], ["Ga", 0.6667, 0.8333, 0.2271], ["Ga", 0.5, 0.0, 0.2271], ["Ga", 0.6667, 0.3333, 0.2271], ["Ga", 0.8333, 0.6667, 0.2271], ["Ga", 0.8333, 0.1667, 0.2271], ["N", 0.1667, 0.6667, 0.2411], ["N", 0.3333, 1.0, 0.2411], ["N", 0.1667, 0.1667, 0.2411], ["N", 0.3333, 0.5, 0.2411], ["N", 0.5, 0.8333, 0.2411], ["N", 0.5, 0.3333, 0.2411], ["N", 0.6667, 0.6667, 0.2411], ["N", 0.8333, 1.0, 0.2411], ["N", 0.6667, 0.1667, 0.2411], ["N", 0.8333, 0.5, 0.2411], ["N", 0.0, 0.8333, 0.2411], ["N", 1.0, 0.3333, 0.2411], ["H", 0.3333, 1.0, 0.2634], ["H", 0.1667, 0.1667, 0.2634], ["H", 0.3333, 0.5, 0.2634], ["H", 0.5, 0.8333, 0.2634], ["H", 0.6667, 0.6667, 0.2634], ["H", 0.6667, 0.1667, 0.2634], ["H", 0.8333, 0.5, 0.2634], ["H", 0.0, 0.8333, 0.2634], ["H", 1.0, 0.3333, 0.2634], ["O", 0.0869, 0.2955, 0.8388], ["O", 0.68, 0.6407, 0.8492], ["O", 0.9837, 0.7978, 0.8176], ["Si", 0.6679, 0.2472, 0.8169], ["Y", 0.2481, 0.3308, 0.8046], ["Y", 0.2124, 0.6346, 0.6792], ["O", 0.6576, 0.3667, 0.8357], ["O", 0.057, 0.2617, 0.7761], ["Y", 0.3199, 0.533, 0.875], ["Y", 0.488, 0.9765, 0.7735], ["Y", 0.3608, 0.0107, 0.6935], ["O", 0.9229, 0.3986, 0.7219], ["O", 0.9902, 0.5063, 0.9601], ["O", 0.6397, 0.8341, 0.9595], ["O", 0.2024, 0.6017, 0.7672], ["O", 0.2664, 0.868, 0.8428], ["O", 0.623, 0.971, 0.8997], ["O", 0.1215, 0.2929, 0.6547], ["O", 0.1163, 0.3556, 0.8968], ["Y", 0.1148, 0.1007, 0.7456], ["Y", 0.1248, 0.787, 0.8786], ["O", 0.4156, 0.4767, 0.7723], ["O", 0.6847, 0.1307, 0.6948], ["Si", 0.9355, 0.8829, 0.7969], ["Y", 0.567, 0.6778, 0.8088], ["Y", 0.8403, 0.4838, 0.6838], ["O", 0.3345, 0.1591, 0.6583], ["O", 0.9039, 0.039, 0.8589], ["O", 0.2943, 0.2596, 0.7208], ["O", 0.1716, 0.8553, 0.9581], ["O", 0.8154, 0.767, 0.8969], ["Y", 0.4424, 0.7996, 0.9339], ["Y", 0.4753, 0.9678, 0.8655], ["Y", 0.3024, 0.0182, 0.9301], ["Y", 0.2477, 0.0221, 0.8141], ["O", 0.9231, 0.0377, 0.7182], ["O", 0.5138, 0.1017, 0.816], ["O", 0.3484, 0.3527, 0.8926], ["Y", 0.5534, 0.6877, 0.6768], ["Y", 0.6669, 0.6857, 0.936], ["Si", 0.7656, 0.6277, 0.8769], ["O", 0.8349, 0.171, 0.958], ["O", 0.163, 0.9974, 0.8919], ["O", 0.1887, 0.8313, 0.6576], ["O", 0.0055, 0.5019, 0.8169], ["O", 0.3473, 0.5495, 0.8267], ["O", 0.5435, 0.8338, 0.8417], ["Y", 0.973, 0.3949, 0.8628], ["Y", 0.9953, 0.4277, 0.7688], ["O", 0.5132, 0.0297, 0.6517], ["O", 0.6716, 0.3226, 0.9582], ["Y", 0.126, 0.1678, 0.8738], ["O", 0.7786, 0.2146, 0.8338], ["O", 0.3039, 0.214, 0.8407], ["O", 0.7253, 0.3188, 0.7847], ["O", 0.1673, 0.6022, 0.8658], ["Y", 0.1317, 0.7653, 0.7456], ["Y", 0.4979, 0.3125, 0.8709], ["O", 0.5025, 0.1496, 0.8947], ["Y", 0.7081, 0.8685, 0.8729], ["O", 0.6649, 0.4172, 0.7228], ["O", 0.3052, 0.7945, 0.7145], ["O", 0.9405, 0.8633, 0.761], ["Y", 0.8384, 0.566, 0.813], ["Y", 0.0161, 0.3499, 0.9383], ["Y", 0.7137, 0.2409, 0.7356], ["O", 0.5222, 0.795, 0.7722], ["O", 0.9405, 0.6026, 0.7684], ["O", 0.7067, 0.8774, 0.6549], ["Y", 0.3107, 0.3352, 0.6771], ["Y", 0.0164, 0.8421, 0.6786], ["O", 0.7906, 0.8893, 0.8007], ["O", 0.0127, 0.5114, 0.6551], ["O", 0.8268, 0.6679, 0.96], ["O", 0.1495, 0.3002, 0.9631], ["Y", 0.668, 0.1527, 0.9283], ["O", 0.6647, 0.499, 0.8991], ["O", 0.0029, 0.996, 0.6524], ["O", 0.165, 0.9558, 0.7167], ["O", 0.3125, 0.6144, 0.9587], ["O", 0.3335, 0.1919, 0.9585], ["O", 0.0575, 0.0452, 0.8024], ["O", 0.3215, 0.8515, 0.902], ["O", 0.7, 0.6092, 0.7861], ["Y", 0.7484, 0.9102, 0.7498], ["O", 0.5235, 0.5086, 0.962], ["O", 0.6367, 0.7177, 0.7229], ["O", 0.8393, 0.6563, 0.656], ["O", 0.8035, 0.1719, 0.6462], ["Y", 0.4629, 0.3184, 0.7503], ["O", 0.382, 0.6964, 0.6509], ["Y", 0.7828, 0.6258, 0.743], ["Y", 0.3388, 0.3768, 0.9397], ["Y", 0.3846, 0.616, 0.7443], ["O", 0.498, 0.4962, 0.6541], ["O", 0.4959, 0.669, 0.9041], ["Y", 0.9077, 0.0947, 0.6742], ["O", 0.4868, 0.002, 0.9568], ["O", 0.6738, 0.308, 0.6539], ["O", 0.8527, 0.3457, 0.9067], ["O", 0.2653, 0.8708, 0.7838], ["O", 0.9542, 0.6746, 0.7104], ["O", 0.4785, 0.1124, 0.7376], ["O", 0.7182, 0.0792, 0.7635], ["Si", 0.6642, 0.1577, 0.6614], ["Y", 0.2255, 0.6707, 0.817], ["O", 0.3374, 0.5426, 0.6992], ["Y", 0.8209, 0.4973, 0.9348], ["Y", 0.9041, 0.1261, 0.8154], ["O", 0.2995, 0.1777, 0.7784], ["O", 0.8983, 0.6081, 0.868]]}, "definitions": "The barrier for holes is the channel's valence edge less the insulator's, and that for electrons is the insulator's conduction edge less the channel's. By our own rule, the glass's valence edge passes over one filled level for every 20 anions, which in oxides usually puts it 0.2 to 0.7 eV under the highest, and with nitrogen can put it further. Its conduction edge passes over up to as many empty levels that are spread over fewer than ten atoms.", "run_times": ["r²SCAN and HSE06 on the channel's crystal (4 atoms): 11 s on 16 vCPUs (Intel Xeon).", "melt, quench and vibrations of the glass with PET-MAD, 6 runs (102 atoms): 940 to 2,115 s each on 4 vCPUs (AMD EPYC, Intel Xeon).", "r²SCAN relaxation of the glass in the DFT code, 6 runs (102 atoms): 167 to 469 s each on 16 vCPUs (AMD EPYC, Intel Xeon).", "levels of the glass in the DFT code, once with HSE06 and twice with dielectric-dependent PBE0, 6 runs (102 atoms): 212 to 444 s each on 16 vCPUs (AMD EPYC, Intel Xeon).", "melt and quench of the insulator on the channel with PET-MAD, 10 runs (279 atoms): 1,203 to 3,308 s each on 16 vCPUs (AMD EPYC).", "r²SCAN relaxation of the stack in the DFT code, 10 runs (369 atoms): 279 to 573 s each on 16 vCPUs (AMD EPYC, Intel Xeon)."]}